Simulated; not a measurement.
{"formula": "La2MgRuO6", "space_group": "R-3", "property": "orbital make-up of the electronic states", "method": {"name": "r²SCAN, with Löwdin's projections of the states", "program": "our DFT code", "known_error": "In our tests on 61 crystals, our DFT code and VASP agreed within 0.05 eV on a centre and 1 point on a share nine times in ten, but another choice of orbitals often changes a share by 10 to 60% of itself, and typically moves a centre by 0.1 eV, or by 0.3 for an early metal's d and 0.7 for a metal's p."}, "notes": ["Our DFT code projects the states on free atoms' orbitals, made orthogonal by Löwdin's method, and our own script averages over energy, so counts and shares are approximate.", "A shell's centre is the mean energy of the middle 80% of its filled states, over all its element's atoms, and its marks are the means around their 10% and 90% points. Its count includes its share of the bonds, so a formally empty shell has one too.", "What a shell has below the lowest energy that is counted, as in the 2s bands of N, O and F, is left out, so its count can be short.", "Energies are from the valence-band top, and states are counted down to −12 eV. A shell may have gaps between its marks, so its centre is a mean and needn't be a level. Weight in a distant band can pull a mark far out, and the centre too.", "The shares of the highest filled and the lowest empty state are means over any states that are degenerate with them. Those within 0.3 eV can differ, since a flatter band nearby can outweigh that state.", "The rest of the states lies in shells that aren't named, such as most elements' outer s, or in no orbital, as between the atoms. Most metals' empty p shells aren't projected on, so their neighbours' counts and shares take in part of that weight.", "The d shell of La is wide enough to take in part of the neighbours' states, so its weight in the filled states can be too high.", "The f shell of La is empty in the free atom, so its count is mixed in from other states, and its weight in the filled states depends much on the projection.", "The remaining notes are on the crystal's structure and ground state.", "r²SCAN can choose the wrong magnetic order, or give one to a crystal that really has none."], "caution": "The crystal's structure or ground state is in some doubt; see the notes after the results.", "values": {"filled_shells": {"La 5d": {"electrons_per_atom": 1.2, "centre_eV": -4.4, "lower_mark_eV": -6.2, "upper_mark_eV": -2.2}, "La 4f": {"electrons_per_atom": 0.2, "centre_eV": -3.46, "lower_mark_eV": -5.6, "upper_mark_eV": -1.4}, "Ru 4d": {"electrons_per_atom": 5.8, "centre_eV": -4.01, "lower_mark_eV": -6.6, "upper_mark_eV": -0.4}, "O 2p": {"electrons_per_atom": 4.9, "centre_eV": -4.0, "lower_mark_eV": -6.2, "upper_mark_eV": -2.3}}, "shares_within_0.3_eV_of_the_valence_band_top_percent": {"Ru 4d": 63, "O 2p": 28, "La 5d": 5, "La 4f": 2, "the rest": 2}, "shares_within_0.3_eV_of_the_conduction_band_bottom_percent": {"Ru 4d": 68, "O 2p": 24, "La 5d": 4, "La 4f": 2, "the rest": 2}, "shares_of_the_highest_filled_state_percent": {"Ru 4d": 62, "O 2p": 30, "La 5d": 2, "La 4f": 1, "the rest": 4}, "shares_of_the_lowest_empty_state_percent": {"Ru 4d": 72, "O 2p": 18, "La 5d": 4, "La 4f": 2, "the rest": 3}, "other_spins_edge_below_the_valence_band_top_eV": 0.47, "other_spins_edge_above_the_conduction_band_bottom_eV": 2.02, "top_and_bottom_have_opposite_spins": false}, "structure": {"cell": {"a": 5.667, "c": 13.215}, "sites": [["La", "6c", 0, 0, 0.2521], ["Mg", "3a", 0, 0, 0], ["Ru", "3b", 0, 0, 0.5], ["O", "18f", 0.0034, 0.4265, 0.2484]], "relaxed_in": "r²SCAN", "starting_structure": "a calculated one, made by putting other elements into a structure from the Materials Project or the Crystallography Open Database and relaxing it with the learned potential PET-OMat"}, "ground_state": {"method": "r²SCAN", "program": "our DFT code", "energy_above_hull_meV_per_atom": 7, "magnetic_order": "ferromagnetic"}, "notes_on_the_results": {"notes": ["The remaining notes are on the crystal's structure and ground state.", "The crystal lies 7 meV per atom above another structure of this formula, one from our own calculations in space group P2_1/c.", "Without a U, the gap in r²SCAN of a compound with moments on an open d shell can be several times too narrow.", "The ground state leaves out spin–orbit coupling, which is strong on Ru, and can change or remove the moments, and with them the order and any gap."]}, "run_times": {"this_property": ["Our DFT code, r²SCAN single point with density of states (10 atoms, 7×7×7 k-mesh, 12×12×12 k-mesh for the density of states, spin-polarised): 28 s on 16 vCPUs (AMD EPYC)."]}}